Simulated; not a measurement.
{"formula": "BaGeOF4", "space_group": "Pbcm", "property": "point defect", "of": {"defect": "Fe on Ge's site"}, "method": {"name": "r²SCAN supercell at one k-point, searched from several starting structures in PBEsol, corrected for its size, and set against HSE06's band edges", "program": "VASP 6.6.1, with our DFT code for the band edges and the permittivity, and pydefect 0.10.1 for the correction", "known_error": "Twenty-nine levels of Ti to Cu, nearly all in tetrahedral semiconductors, were 0.2 eV from measured ones on average, but both in gaps of over 3.5 eV were 0.8 too high; formation energies were 0.5 eV off for Schottky and Frenkel pairs, nearly all in halides, and a like calculation of neutral oxygen vacancies was 0.8 eV off."}, "notes": ["Charges from +2 to −4 were calculated, in a supercell of 112 atoms whose images lie 10.7 Å apart. There, at one mean-value k-point, away from Γ, VASP relaxed 38 defect structures with PBEsol, and then, with r²SCAN, the best at each charge that the defect held. A relaxation stops, often at its first step in the second functional, once it is predicted to gain under 4 meV more in the first or 8 meV in the second, and that gain is counted. One that runs out of steps may have up to 50 meV left. The size correction (after Kumagai and Oba) uses a static permittivity of 8.7 to 11.4 by axis.", "Only the nearest neighbours are listed, so longer bonds may be left out.", "The remaining notes are on the crystal's structure and ground state.", "The gap of a halide in r²SCAN is typically 25 to 35% too narrow, by our tests."], "caution": "Some of these results are doubtful; see the notes after them.", "values": {"stable_charges": null, "transition_levels": null, "formation_energy_with_fermi_level_at_valence_band_top_eV": null, "formation_energy_with_fermi_level_in_mid_gap_eV": null}, "structure": {"cell": {"a": 5.304, "b": 13.34, "c": 5.34}, "sites": [["Ba", "4d", 0.2362, 0.1008, 0.25], ["Ge", "4d", 0.1994, 0.8234, 0.25], ["O", "4c", 0.941, 0.25, 0], ["F", "4d", 0.0809, 0.4093, 0.25], ["F", "4d", 0.4902, 0.2689, 0.25], ["F", "8e", 0.321, 0.5837, 0.517]], "relaxed_in": "r²SCAN", "starting_structure": "a guess, made by putting other elements into another crystal's structure, and relaxing or resizing it with learned potentials"}, "ground_state": {"method": "r²SCAN", "program": "our DFT code", "energy_above_hull_meV_per_atom": 0, "magnetic_order": "none"}, "notes_on_the_results": {"notes": ["The band edges are HSE06's, by our DFT code, 6.3 eV apart. Aligned by the mean electrostatic potential, HSE06's valence-band top lies 0.88 eV below r²SCAN's, and its conduction-band bottom 0.40 eV above r²SCAN's, whose gap is 5.00 eV with the supercell's settings. Unless it is said below, a deep level stays put while those edges move, so its depth changes by that edge's shift.", "The defect's levels aren't settled, since at a charge of +2 and −3 a run didn't finish or didn't settle.", "The study goes on without counting those runs of the defect, so none of the numbers below is settled. That leaves no calculated state at a charge of −3, though one there may be stable. It may lie far lower, so any formation energy below may be far too high, and any charge beyond those that were calculated is a guess. As the Fermi level rises through the gap, the defect's charge goes from +1 to 0, then −1, then −2, then −4. (+1/0) lies 1.10 eV above the valence-band top and 5.18 eV below the conduction-band bottom. (0/−1) lies 2.17 eV above the valence-band top and 4.11 eV below the conduction-band bottom. (−1/−2) lies 5.20 eV above the valence-band top and 1.08 eV below the conduction-band bottom. (−2/−4) isn't settled: at a charge of −3, a state that holds its hole may be missing. Whatever that state's energy, the charges −2 and −4 cross 5.43 eV above the valence-band top and 0.85 eV below the conduction-band bottom. The charge of −2 may not be stable at all, since the state at a charge of −3 may lie lower.", "At a charge of −2, with four unpaired electrons and 94% of the atoms' spin on one Fe, it has 2 O at 2.00 Å and 4 F at 2.06 to 2.19 Å, where Ge had 4 F at 1.80 to 1.88 Å and 2 O at 1.81 Å. At a charge of −1, with five unpaired electrons and 86% of the atoms' spin on one Fe, it has 2 O at 1.91 Å and 4 F at 1.91 to 2.03 Å, where Ge had 4 F at 1.80 to 1.88 Å and 2 O at 1.81 Å. At a charge of 0, with four unpaired electrons and 87% of the atoms' spin on one Fe, it has 2 O at 1.79 Å and 4 F at 1.89 to 2.05 Å, where Ge had 4 F at 1.80 to 1.88 Å and 2 O at 1.81 Å. At a charge of −4, with four unpaired electrons and 93% of the atoms' spin on one Fe, it has 2 O at 1.99 Å and 4 F at 2.06 to 2.19 Å, where Ge had 4 F at 1.80 to 1.88 Å and 2 O at 1.81 Å. At a charge of +1, with three unpaired electrons and 82% of the atoms' spin on one Fe, it has 2 O at 1.74 Å and 4 F at 1.76 to 1.86 Å, where Ge had 4 F at 1.80 to 1.88 Å and 2 O at 1.81 Å.", "Formation energy, not settled: 0.24 eV with the Fermi level in mid-gap (0.11 eV at the valence-band top and −5.68 eV at the conduction-band bottom), under the conditions of growth that favour the defect most, with chemical potentials, counted from the elements at 0 K, of −2.57 eV for Fe and −3.42 eV for Ge, in equilibrium with O₂ gas at 1000 K and 1 bar, solid BaF₂ from the Materials Project, solid Fe₂O₃ from the Materials Project and solid BaFeF₅ from the Materials Project. Where the energy is below zero, the defect would form until it had moved the Fermi level.", "At a charge of 0 the defect can capture an electron from the conduction-band bottom, which frees 4.11 eV. Its luminescence isn't settled, since its levels aren't, so these numbers are only for information. The atoms then move, by 2.8 amu^½ Å in mass-weighted distance, and give 1.52 eV to phonons, so the emission peaks at 2.59 eV. Of that relaxation, 0.48 eV is the correction for the cell's size, mostly for the ions' polarisation beyond it. The motion and its forces are only those within the cell. By the forces that set off that motion, the phonons' mean energy is 76 meV, and so the Huang–Rhys factor is 20. That makes the band 0.80 eV wide at half its height in the cold, and 0.84 eV at 300 K. The two states' parabolas cross 1.1 eV up, which is the classical barrier to capture without light. Any error in HSE06's gap passes into these energies.", "At a charge of +2 and −3 at least one starting structure didn't settle, or rearranged the whole cell, and is left out. Where Fe has a partly filled d or f shell, its levels are less sure, since r²SCAN misplaces such a shell."]}, "run_times": {"this_property": ["Our DFT code, r²SCAN single point (28 atoms, 36 k-points): 16 s on 4 vCPUs (AMD EPYC).", "Our DFT code, HSE06 single point with band energies (28 atoms, 18 k-points, bands at 2 k-points): 96 s on 16 vCPUs (Intel Xeon).", "Our DFT code, r²SCAN single point with band energies (28 atoms, 64 k-points, bands at 4 k-points): 31 s on 4 vCPUs (AMD EPYC).", "Our DFT code, r²SCAN DFPT Γ-point phonons, permittivity and Born charges with their ground state (28 atoms, 36 k-points, further k-points of its own for the field's response): 82 s on 16 vCPUs (Intel Xeon).", "pydefect, finite-size charge corrections, 38 runs: 2 to 3 s each on 4 vCPUs (AMD EPYC), summing to 90 s.", "Its runs, timed or not, include those on the perfect crystal, and any on an element, but not those behind its hull of competing phases."]}}